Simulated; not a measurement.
{"formula": "La2Pa2Se7", "space_group": "Imm2", "property": "magnetic ground state among collinear orders", "method": {"name": "r²SCAN+rVV10", "program": "dft", "known_error": "On compounds of Ce, Yb and the actinides in our tests, it told rightly whether a magnet has a net moment or is an antiferromagnet in 29 of 41, and gave moments to 30 of 43 that have no magnetic order. Its competing phases and elements may have used any of our builds. Put on one zero, their energies agreed within 0.13 meV per atom in nine of ten, but about one magnetic run in fifty ended in another state."}, "notes": ["The moments are spins alone, and a site's is that within a sphere whose radius is about 0.4 of its atom's shortest bond.", "A label such as Pa1 counts that element's sites, in the structure's order.", "The values with spin–orbit coupling rest on a further run, with no atom moved and the spins started along c. All the others leave it out.", "The polarisation is averaged over about 0.1 eV.", "Few compounds of Pa have been made, so a missing competing phase is likelier than usual.", "A partly filled 5f shell has several states in r²SCAN, and a calculation can end in one that is up to 0.1 eV per atom above the lowest, with another gap and another ranking of the magnetic orders.", "The moments on protactinium are the spins alone, without the orbital moment, which opposes the spin and is usually as large or larger. The real moments on protactinium, and their order, may be quite different, or they may vanish.", "r²SCAN+rVV10 can give a metal moments that are too large, or that the real one lacks, and can choose the wrong order."], "caution": "Some of these results are doubtful; see the notes after them.", "structure": {"cell": {"a": 4.153, "b": 14.98, "c": 9.169}, "sites": [["La", "4d", 0, 0.2368, 0], ["Pa", "2a", 0, 0, 0.2501], ["Pa", "2b", 0, 0.5, 0.2028], ["Se", "2a", 0, 0, 0.9306], ["Se", "4d", 0, 0.1055, 0.5219], ["Se", "4d", 0, 0.3204, 0.2969], ["Se", "4d", 0, 0.3686, 0.6998]], "relaxed_in": "r²SCAN+rVV10", "starting_structure": "a calculated one from the Alexandria database"}, "values": {"magnetic_order": "ferromagnetic", "kind_of_order_is_decided_in_this_method": false, "net_moment_μB_per_formula_unit": 1.93, "magnetisation_T": 0.079, "site_moments_μB": {"Pa1": 0.81, "Pa2": 0.81, "Se1": -0.04}, "spin_polarisation_at_fermi_level_percent": 74, "with_spin_orbit": {"sizes_of_spin_moments_μB": {"Pa": 0.72}, "net_spin_moment_μB_per_formula_unit": 1.79}, "without_it_on_the_same_k_points": {"sizes_of_spin_moments_μB": {"Pa": 0.82}, "net_spin_moment_μB_per_formula_unit": 1.95}, "list_of_orders": [{"order": "parallel spins", "energy_meV_per_magnetic_atom": 0}, {"order": "spins opposed in none of the Pa1–Pa1 pairs at 4.15 Å, none of the Pa1–Pa2 pairs at 4.64 Å, none at 5.43 Å and all at 7.50 Å", "energy_meV_per_magnetic_atom": 0.8}, {"order": "spins opposed in none of the Pa1–Pa1 pairs at 4.15 Å, all of the Pa1–Pa2 pairs at 4.64 Å, none at 5.43 Å and half at 7.50 Å", "energy_meV_per_magnetic_atom": 1.0}, {"order": "spins opposed in all of the Pa1–Pa1 pairs at 4.15 Å, half of the Pa1–Pa2 pairs at 4.64 Å, half at 5.43 Å and half at 7.50 Å", "energy_meV_per_magnetic_atom": 21}]}, "ground_state": {"method": "r²SCAN+rVV10", "program": "dft", "energy_above_hull_meV_per_atom": 38}, "notes_on_the_results": {"notes": ["By their coarse meshes of k-points, the list's energies can be several meV off.", "The magnetic order is undecided, since the lowest states are too close to rank with confidence. One of them has opposed spins and no net moment, and the values are for another.", "This is the lowest state found from 12 collinear starts. The list's distances and energies, per Pa, are from rougher runs with fewer k-points, on the structure relaxed from parallel spins. With the full k-points, and relaxed only where that promised a gain, the best other state (spins opposed in none of the Pa1–Pa1 pairs at 4.15 Å, all of Pa1–Pa2 at 4.64 Å, none at 5.43 Å and half at 7.50 Å) lies 1.0 meV per Pa higher. The list leaves out further states, from +2.2 up.", "It isn't a half-metal: the minority spin has a gap of 0.75 eV, but the Fermi level lies 0.20 eV above it. r²SCAN puts the filled 5f levels of protactinium too high and the empty ones too low, which can close a gap, and then makes its magnetic order and spin polarisation unreliable.", "Spin–orbit coupling takes the ground state's density of states at the Fermi level from 0.18 to 0.31 per eV per atom."]}}